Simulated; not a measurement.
{"material": "amorphous SiO₂/largely crystalline HfO₂ with an oxide layer of 50% Nb and 50% Sn", "family": "dipole layers between amorphous silica and largely crystalline hafnia", "design": {"dopant": "Sn", "codopant": "Nb", "share": 50}, "added_cations_1e14_per_cm2": {"Nb": 3.63, "Sn": 3.63}, "method": "Learned potentials made this structure. NEP89 quenched the two films, and PET-MAD relaxed them, and then, with every mass set to 25 u, melted the middle of the stack at 5000 K, held it at 3200 K for 4.5 ps, cooled it to 1400 K in 9 ps and then to 100 K, and relaxed it. r²SCAN at 500 eV (PAW, Γ point, dipole correction) then relaxed it for up to 12 steps, towards 0.12 eV/Å. Atoms tagged 0 stayed where the potentials put them, and those tagged 2 moved as one body. The undoped stacks' and crystalline oxides' values were calculated beforehand in the DFT code, with the same PAW files. A threshold shift is the vacuum step of a blank, which is the same stack with a layer of HfO₂, less this stack's.", "check_against_measurements": "This method missed its check: for six elements, differences between mean shifts were 0.32 V off, where 0.25 was allowed and predicting no change gives 0.44. That supports a large change's direction, and not its size. The other quantities are unchecked. No measured shift was compared for Nb. No measured shift was compared for Sn.", "limits": "There is no silicon channel, gate metal or fixed charge, and the layer was put at the interface by hand. The potentials have no explicit long-range electrostatics. PET-MAD's energies favour large dipoles more than r²SCAN's do, so it probably exaggerates differences between layers. The slab's free faces can set its gap. The melt's height is fixed by an assumed volume for each oxide, which the added thickness mostly repeats.", "note": "This is one small glass. Its step scatters from glass to glass by 0.6 to 1.2 V, depending on the layer, so only the mean of many is a prediction. A state's shares are as the DFT code divides it among the atoms, and another division would give other shares.", "zero_of_the_shifts": "The blank only adds HfO₂ to HfO₂, which should shift nothing, yet its vacuum step lies 0.26 ± 0.05 V from that of the stack with no layer, for an unknown cause. So the zero of these shifts is unsure by about that much, and those from the blank were mostly more negative than the measured ones. This layer's mean shift is negative from the blank and positive from the stack with no layer, so the calculation doesn't show which way it moves a threshold.", "threshold_shift_of_all_cells_V": {"mean": -0.095, "standard_error": 0.073, "cells": 119, "mean_from_the_stack_with_no_layer": 0.182}, "r2SCAN": {"vacuum_step_hafnia_less_silica_eV": -1.234, "slab_gap_eV": 2.922, "highest_filled_state_shares": {"Si": 0.0, "O": 0.95, "Hf": 0.05, "Nb": 0.0, "Sn": 0.0}, "lowest_empty_state_shares": {"Si": 0.03, "O": 0.42, "Hf": 0.0, "Nb": 0.29, "Sn": 0.26}, "threshold_shift_V": -0.275, "largest_force_left_eV_per_angstrom": 0.114, "dopants": {"Nb": {"effective_coordination_number": 4.48, "oxygen_bond_angstrom": 1.896, "share_of_its_oxygens_on_Si": 0.24, "share_of_its_oxygens_on_Hf": 0.41}, "Sn": {"effective_coordination_number": 5.13, "oxygen_bond_angstrom": 2.026, "share_of_its_oxygens_on_Si": 0.33, "share_of_its_oxygens_on_Hf": 0.52}}, "Si_O_Si_bridges": 42, "oxygens_on_one_Si": 12, "O_O_bonds": 0}, "structure_from_the_learned_potentials": {"cell_angstrom": [10.5, 10.5, 30.0], "elements": "Si O O O O O O Si O Si O O Si O Si Si O O O O O O O Si O Si Si Si O Si O O Si O Si O O O Si Si O O O O O O Si Si O O O O O O Si Si O O O O O Si Si O O O O Si O Si O Si O Hf Hf O Hf Hf Hf O O Hf Hf O O Hf Hf O Hf O O O O O O O Hf O Hf Hf O O O Hf O O O O O O Hf O O Hf O O O Hf O O O Hf O O O Hf O Hf O O O O O O O Hf Hf O Hf Hf O O O O O O O O O Nb Nb O Sn Nb O O O O O O O O Sn Nb O Sn O O O Sn", "tags": "00010101010100010110011010101001110000010110100111100011001011001011111012222121222122121121212221111221221122111111122222211221112121211221211111111111111111111111111111", "positions_angstrom": [[4.192, 7.309, 6.442], [10.113, 2.678, 7.118], [5.676, 0.878, 5.32], [2.372, 4.409, 12.988], [7.445, 2.252, 6.825], [2.054, 7.627, 11.876], [2.158, 2.069, 6.596], [6.106, 0.946, 11.09], [2.629, 6.923, 6.214], [0.572, 0.344, 11.808], [1.363, 6.406, 8.543], [2.805, 5.591, 10.406], [7.486, 5.762, 8.776], [6.693, 7.176, 8.663], [5.198, 10.013, 6.139], [7.981, 2.879, 9.998], [8.448, 8.192, 6.575], [7.92, 4.534, 9.836], [8.184, 0.15, 14.131], [10.499, 6.681, 6.175], [5.989, 3.708, 5.452], [3.192, 2.394, 11.423], [7.107, 10.176, 11.088], [3.377, 1.341, 7.392], [8.544, 7.956, 11.099], [1.363, 6.176, 6.915], [6.637, 0.702, 13.948], [5.959, 2.256, 6.202], [4.651, 0.42, 10.645], [1.162, 3.162, 7.278], [6.44, 9.789, 7.16], [8.864, 2.815, 11.335], [1.53, 4.94, 9.597], [9.79, 10.332, 10.974], [8.837, 1.728, 7.423], [5.156, 6.067, 6.082], [8.263, 9.516, 8.978], [6.666, 4.734, 7.822], [5.213, 7.354, 9.28], [10.299, 3.376, 11.822], [4.788, 8.552, 5.536], [4.975, 4.046, 12.231], [5.526, 5.902, 10.231], [4.737, 2.256, 7.302], [6.503, 2.24, 10.191], [1.644, 3.34, 8.834], [6.424, 5.077, 6.228], [3.197, 2.492, 15.679], [3.041, 8.85, 14.123], [3.807, 2.561, 14.147], [0.553, 1.939, 12.128], [8.926, 6.031, 8.093], [8.643, 1.626, 9.03], [3.774, 10.405, 6.808], [3.569, 3.346, 12.723], [5.554, 5.5, 11.857], [4.245, 7.67, 8.04], [7.83, 5.786, 5.728], [4.226, 8.028, 10.395], [1.404, 4.589, 6.592], [2.078, 3.667, 15.804], [8.469, 9.49, 10.557], [8.938, 6.659, 6.582], [8.978, 0.225, 6.81], [4.395, 6.514, 12.437], [2.813, 1.052, 8.889], [0.41, 4.461, 10.697], [3.16, 1.047, 10.492], [1.992, 0.081, 11.079], [3.36, 6.908, 11.24], [6.211, 1.459, 12.607], [8.029, 9.513, 7.368], [5.626, 4.652, 18.785], [9.468, 1.565, 24.253], [4.22, 9.399, 23.152], [0.721, 7.96, 24.677], [5.969, 1.564, 24.254], [1.325, 0.031, 16.962], [9.468, 6.815, 24.252], [4.234, 9.71, 21.035], [2.47, 8.282, 22.86], [7.718, 9.402, 23.156], [2.469, 6.811, 24.249], [3.804, 1.418, 19.789], [0.716, 5.519, 24.619], [0.719, 4.148, 23.151], [5.832, 6.25, 17.502], [7.714, 5.521, 24.626], [0.583, 8.16, 19.419], [0.939, 1.519, 20.48], [7.72, 2.714, 24.68], [6.3, 1.714, 15.113], [5.969, 3.034, 22.864], [0.68, 9.52, 21.052], [7.72, 7.963, 24.68], [4.218, 7.96, 24.678], [7.717, 4.151, 23.154], [2.513, 6.953, 19.092], [7.72, 8.984, 18.56], [4.196, 3.311, 19.128], [9.101, 7.24, 19.425], [2.469, 3.032, 22.859], [4.217, 2.71, 24.678], [9.486, 5.641, 20.629], [7.714, 0.272, 24.628], [9.457, 0.312, 22.669], [2.23, 3.98, 18.938], [7.886, 4.502, 20.946], [0.721, 2.71, 24.677], [2.464, 0.307, 22.667], [2.473, 0.141, 20.516], [5.752, 9.801, 14.038], [0.735, 6.796, 20.873], [9.331, 6.054, 17.246], [6.288, 7.638, 18.744], [0.554, 1.646, 17.675], [5.487, 7.457, 15.824], [0.719, 9.398, 23.151], [9.468, 8.286, 22.864], [5.964, 0.311, 22.668], [0.716, 0.269, 24.621], [4.219, 4.149, 23.151], [2.466, 5.557, 22.667], [9.029, 2.192, 19.786], [3.91, 4.328, 20.919], [5.969, 6.812, 24.253], [5.963, 5.56, 22.666], [0.438, 2.952, 19.147], [1.843, 6.643, 15.047], [0.605, 4.281, 20.979], [4.219, 0.269, 24.624], [0.593, 9.792, 13.098], [5.97, 8.285, 22.865], [7.687, 9.979, 20.794], [9.456, 5.561, 22.667], [7.472, 3.664, 19.037], [9.563, 0.455, 20.545], [9.468, 3.036, 22.864], [2.469, 1.562, 24.251], [5.751, 0.541, 20.525], [4.218, 5.518, 24.622], [3.868, 5.735, 17.098], [6.045, 2.449, 19.974], [6.248, 10.473, 18.711], [8.067, 7.928, 14.295], [0.551, 7.184, 17.57], [2.499, 1.011, 15.791], [8.454, 7.875, 16.896], [4.278, 2.542, 17.001], [1.415, 8.148, 13.532], [8.693, 9.29, 15.403], [10.091, 4.198, 13.185], [6.104, 1.17, 16.977], [2.423, 6.857, 17.0], [9.674, 9.737, 18.909], [7.034, 5.697, 12.487], [1.899, 9.742, 18.766], [2.906, 8.549, 16.643], [7.645, 10.145, 16.736], [10.414, 6.899, 13.358], [7.523, 5.224, 17.364], [7.414, 2.436, 17.567], [8.556, 6.873, 12.731], [4.61, 8.97, 15.275], [4.779, 10.236, 16.55], [2.308, 5.478, 20.517], [10.1, 5.18, 15.762], [0.043, 9.494, 15.739], [9.625, 4.594, 18.786], [1.038, 4.765, 14.463]]}, "structure_after_r2SCAN": {"cell_angstrom": [10.5, 10.5, 30.0], "elements": "Si O O O O O O Si O Si O O Si O Si Si O O O O O O O Si O Si Si Si O Si O O Si O Si O O O Si Si O O O O O O Si Si O O O O O O Si Si O O O O O Si Si O O O O Si O Si O Si O Hf Hf O Hf Hf Hf O O Hf Hf O O Hf Hf O Hf O O O O O O O Hf O Hf Hf O O O Hf O O O O O O Hf O O Hf O O O Hf O O O Hf O O O Hf O Hf O O O O O O O Hf Hf O Hf Hf O O O O O O O O O Nb Nb O Sn Nb O O O O O O O O Sn Nb O Sn O O O Sn", "tags": "00010101010100010110011010101001110000010110100111100011001011001011111012222121222122121121212221111221221122111111122222211221112121211221211111111111111111111111111111", "positions_angstrom": [[4.192, 7.309, 6.442], [10.113, 2.678, 7.118], [5.676, 0.878, 5.32], [2.218, 4.577, 12.93], [7.445, 2.252, 6.825], [1.988, 7.715, 11.744], [2.158, 2.069, 6.596], [6.07, 1.055, 11.076], [2.629, 6.923, 6.214], [0.533, 0.391, 11.811], [1.363, 6.406, 8.543], [2.797, 5.613, 10.388], [7.486, 5.762, 8.776], [6.693, 7.176, 8.663], [5.198, 10.013, 6.139], [7.975, 2.901, 9.978], [8.448, 8.192, 6.575], [7.921, 4.561, 9.846], [7.989, 0.416, 14.161], [10.499, 6.681, 6.175], [5.989, 3.708, 5.452], [3.109, 2.506, 11.387], [7.112, 10.32, 11.089], [3.377, 1.341, 7.392], [8.482, 8.063, 11.125], [1.363, 6.176, 6.915], [6.451, 0.962, 13.965], [5.959, 2.256, 6.202], [4.616, 0.505, 10.667], [1.162, 3.162, 7.278], [6.44, 9.789, 7.16], [8.84, 2.806, 11.319], [1.516, 4.94, 9.601], [9.794, 10.398, 10.913], [8.837, 1.728, 7.423], [5.156, 6.067, 6.082], [8.263, 9.516, 8.978], [6.666, 4.734, 7.822], [5.213, 7.354, 9.28], [10.256, 3.393, 11.83], [4.788, 8.552, 5.536], [4.864, 4.15, 12.256], [5.497, 5.936, 10.248], [4.737, 2.256, 7.302], [6.477, 2.309, 10.133], [1.644, 3.34, 8.834], [6.424, 5.077, 6.228], [2.938, 2.774, 15.629], [2.904, 9.021, 13.988], [3.609, 2.747, 14.129], [0.517, 1.97, 12.169], [8.926, 6.031, 8.093], [8.643, 1.626, 9.03], [3.774, 10.405, 6.808], [3.413, 3.501, 12.687], [5.47, 5.586, 11.882], [4.245, 7.67, 8.04], [7.83, 5.786, 5.728], [4.23, 8.074, 10.369], [1.404, 4.589, 6.592], [1.859, 3.976, 15.738], [8.444, 9.585, 10.554], [8.938, 6.659, 6.582], [8.978, 0.225, 6.81], [4.306, 6.612, 12.424], [2.813, 1.052, 8.889], [0.389, 4.464, 10.698], [3.124, 1.121, 10.504], [1.976, 0.144, 11.124], [3.313, 6.969, 11.184], [6.108, 1.638, 12.567], [8.029, 9.513, 7.368], [5.229, 4.974, 18.768], [8.985, 1.992, 24.24], [3.738, 9.826, 23.139], [0.239, 8.387, 24.663], [5.486, 1.991, 24.24], [1.047, 0.4, 16.955], [8.985, 7.242, 24.239], [3.762, 10.103, 21.028], [1.987, 8.709, 22.846], [7.235, 9.829, 23.142], [1.987, 7.239, 24.236], [3.338, 1.789, 19.74], [0.233, 5.946, 24.605], [0.236, 4.575, 23.137], [5.461, 6.543, 17.474], [7.231, 5.948, 24.612], [0.11, 8.544, 19.39], [0.481, 1.894, 20.478], [7.238, 3.141, 24.666], [6.071, 1.995, 15.094], [5.487, 3.461, 22.85], [0.212, 9.901, 21.031], [7.238, 8.39, 24.666], [3.736, 8.387, 24.665], [7.235, 4.578, 23.14], [2.103, 7.334, 19.086], [7.305, 9.275, 18.524], [3.765, 3.676, 19.108], [8.651, 7.632, 19.426], [1.987, 3.459, 22.845], [3.734, 3.138, 24.664], [9.032, 6.02, 20.609], [7.232, 0.699, 24.614], [8.974, 0.74, 22.655], [1.794, 4.371, 18.922], [7.438, 4.885, 20.911], [0.239, 3.137, 24.664], [1.982, 0.735, 22.654], [2.012, 0.528, 20.505], [5.585, 10.05, 14.075], [0.293, 7.179, 20.828], [8.977, 6.313, 17.149], [5.857, 7.945, 18.707], [0.277, 2.016, 17.676], [5.192, 7.728, 15.786], [0.237, 9.825, 23.138], [8.985, 8.713, 22.851], [5.482, 0.738, 22.654], [0.233, 0.696, 24.607], [3.736, 4.576, 23.137], [1.983, 5.984, 22.653], [8.613, 2.576, 19.774], [3.459, 4.716, 20.894], [5.487, 7.239, 24.239], [5.48, 5.988, 22.653], [0.02, 3.307, 19.132], [1.629, 6.896, 14.997], [0.156, 4.674, 20.97], [3.737, 0.696, 24.61], [0.448, 9.82, 13.089], [5.488, 8.712, 22.851], [7.221, 10.37, 20.845], [8.974, 5.988, 22.654], [7.056, 3.989, 19.023], [9.091, 0.829, 20.546], [8.986, 3.463, 22.851], [1.987, 1.99, 24.237], [5.304, 0.887, 20.503], [3.736, 5.945, 24.609], [3.476, 6.063, 17.121], [5.601, 2.793, 19.958], [5.864, 10.804, 18.707], [8.092, 8.12, 14.269], [0.153, 7.475, 17.556], [2.2, 1.321, 15.728], [8.085, 8.158, 16.884], [3.976, 2.843, 16.972], [1.346, 8.192, 13.412], [8.422, 9.561, 15.432], [9.967, 4.173, 13.2], [5.768, 1.473, 16.953], [2.053, 7.205, 17.042], [9.203, 10.112, 18.921], [6.936, 5.814, 12.538], [1.482, 10.07, 18.768], [2.546, 8.875, 16.585], [7.251, 10.399, 16.705], [10.372, 6.84, 13.195], [7.148, 5.521, 17.31], [7.064, 2.734, 17.579], [8.465, 6.985, 12.74], [4.352, 9.256, 15.243], [4.436, 10.545, 16.509], [1.858, 5.859, 20.501], [9.854, 5.469, 15.699], [-0.301, 9.891, 15.863], [9.231, 4.969, 18.758], [0.823, 5.017, 14.38]]}, "run_times": ["melt and quench of 2 cells with the learned potential PET-MAD, 64 runs (170 atoms): 2,131 to 8,545 s each on 4 vCPUs (AMD EPYC, Intel Xeon).", "r²SCAN relaxation, 128 runs (170 atoms): 104 to 881 s each on 16 vCPUs (AMD EPYC, Intel Xeon).", "HSE06 single point, 3 runs (170 atoms): 659 to 1,040 s each on 16 vCPUs (AMD EPYC, Intel Xeon)."]}